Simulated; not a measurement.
{"formula": "BaCuF6", "space_group": "R-3m", "property": "band gap", "method": {"name": "HSE06, without phonons or spin–orbit coupling", "program": "The DFT code, with its own PAW data", "known_error": "In our tests on 44 magnetic insulators of 3d metals, HSE06 missed the measured gap, mostly an edge of absorption, by 0.7 eV on average, and was usually too wide."}, "notes": ["HSE06 can hold up moments and open a false gap in a compound of more than divalent copper that is really a metal.", "The remaining notes are on the crystal's structure and ground state.", "Without a U, r²SCAN can turn an insulating oxide or halide with moments into a metal.", "r²SCAN can give a metal moments that are too large, or that the real one lacks, and can choose the wrong order."], "caution": "The crystal's structure or ground state is in some doubt; see the notes after the results.", "values": {"band_gap_eV": 0.99, "gap_type": null, "least_direct_gap_eV": null, "sizes_of_the_largest_moments_within_atomic_spheres_μB": {"Cu": 0.64}}, "structure": {"cell": {"a": 7.373, "c": 6.968}, "sites": [["Ba", "3a", 0, 0, 0], ["Cu", "3b", 0, 0, 0.5], ["F", "18h", 0.114, 0.886, 0.6572]], "relaxed_in": "r²SCAN", "starting_structure": "a calculated one, made by putting other elements into a structure from the Materials Project or the Crystallography Open Database and relaxing it with the learned potential PET-OMat"}, "ground_state": {"method": "r²SCAN", "program": "dft", "energy_above_hull_meV_per_atom": 11, "band_gap_eV": 0.0, "magnetic_order": "ferromagnetic", "kind_of_order_is_decided_in_this_method": false}, "notes_on_the_results": {"notes": ["By itself the majority spin has a gap of 0.99 eV, and the minority spin one of 3.01.", "The band edges were sought over the whole zone, but the least direct gap wasn't.", "HSE06's state is the lowest that the DFT code found in a search among other orbitals, spin states and valences, in the ground state's cell and magnetic order.", "It lies 29 meV per atom below the state that HSE06 reaches without a search, which has no gap.", "Its orbitals appear to be complex ones, which carry currents even without spin–orbit coupling, since the DFT code gave up the symmetry between k and −k for them.", "Exact exchange can favour those in a structure that is held symmetric, whereas a distortion might favour real orbitals, with another gap.", "The search can miss a lower state, and doesn't try orders of the charges or orbitals that need a larger cell.", "The gap is from a k-mesh of 175 points, and changes by under 1% on one of 490.", "The structure was relaxed as a metal's, since r²SCAN leaves it no gap.", "The remaining notes are on the crystal's structure and ground state.", "The magnetic order is undecided, since the lowest states are too close to rank with confidence.", "The Cu ions lie on a symmetry axis and, by a rough count from the net moment, may have their d level partly filled. Uniform strains that split it led to no clearly lower state, but no run started from a Jahn–Teller distortion that alternates from ion to ion. So r²SCAN could have missed a gap that needs such a distortion, or an order of the orbitals or charges."]}, "run_times": {"this_property": ["HSE06 single point (8 atoms, 175 k-points, spin-polarised): 30 s on 16 vCPUs (Intel Xeon).", "HSE06 search for a lower state of the electrons (8 atoms, 175 k-points, spin-polarised): 16 min on 16 vCPUs (Intel Xeon).", "HSE06 single point with a search for the band edges (8 atoms, 175 k-points, spin-polarised): 4.7 min on 16 vCPUs (Intel Xeon).", "HSE06 single point with a search for the band edges, on a denser k-mesh (8 atoms, 490 k-points, spin-polarised): 7.2 min on 16 vCPUs (Intel Xeon).", "Together these used 7.6 vCPU-hours."]}}